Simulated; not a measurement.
{"formula": "AgMgCo2F8", "space_group": "Amm2", "property": "electronic permittivity and Born charges", "method": {"name": "HSE06 perturbation theory, with the ions held, on the structure from r²SCAN+U (U = 2.3 eV on Co), in its magnetic order", "program": "dft", "known_error": "In our tests of HSE06 on 15 magnetic insulators, beside four in which it gave no value or didn't finish, the electronic permittivity was typically 6% from the measured one, and no crystal's mean error was much over 10%, except in two compounds of Eu, whose values were 20 and 51% too high, but no tested crystal had a moment on a 4d or 5d metal."}, "notes": ["The indices and the reflectance, at normal incidence, hold well below the gap and above the vibrations, and the polarisability is by Clausius and Mossotti's relation. A single permittivity is a mean over directions, and the single index and the reflectance follow from the mean electronic permittivity. The principal indices are listed lowest first, and the birefringence is their spread.", "Tensors have x along a and y in the plane of a and b, and a Born tensor is that of the atom at its site's listed position, with a row for each direction of the field. An element's sites are numbered in the structure's order.", "The structure's stability wasn't tested in HSE06.", "The remaining notes are on the crystal's structure and ground state.", "r²SCAN+U can choose the wrong magnetic order, or give one to a crystal that really has none.", "With a U, an order of the d orbitals can distort a crystal far more than it really does."], "caution": "Some of these results are doubtful; see the notes after them.", "values": {"electronic_permittivity": 4.1, "refractive_index": 2.02, "principal_refractive_indices": [1.578, 1.762, 2.589], "birefringence": 1.011, "reflectance_below_the_gap": 0.115, "electronic_polarisability_Å3_per_formula_unit": 17.7, "electronic_permittivity_tensor": [[3.1, 0, 0], [0, 6.7, 0], [0, 0, 2.49]], "born_charges_e": [{"site": "Ag", "mean": 2.48, "tensor": [[1.7, 0, 0], [0, 3.77, 0], [0, 0, 1.97]]}, {"site": "Mg", "mean": 2.21, "tensor": [[2.53, 0, 0], [0, 2.13, 0], [0, 0, 1.96]]}, {"site": "Co", "mean": 2.08, "tensor": [[2.41, 0, -0.03], [0, 1.33, 0], [0.03, 0, 2.49]]}, {"site": "F1", "mean": -1.13, "tensor": [[-1.16, 0, 0.16], [0, -0.64, 0], [-0.12, 0, -1.59]]}, {"site": "F2", "mean": -1.13, "tensor": [[-1.15, 0, -0.15], [0, -0.66, 0], [0.13, 0, -1.58]]}, {"site": "F3", "mean": -0.96, "tensor": [[-0.38, 0, 0], [0, -1.93, -0.22], [0, -0.01, -0.57]]}, {"site": "F4", "mean": -1.2, "tensor": [[-1.83, 0, 0], [0, -1.05, 0.07], [0, 0.01, -0.72]]}]}, "structure": {"cell": {"a": 6.513, "b": 6.692, "c": 6.7}, "sites": [["Ag", "2a", 0, 0, 0], ["Mg", "2b", 0.5, 0, 0.0021], ["Co", "4c", 0.2604, 0, 0.5017], ["F", "4c", 0.2803, 0, 0.2069], ["F", "4c", 0.2802, 0, 0.7969], ["F", "4d", 0, 0.1843, 0.5061], ["F", "4e", 0.5, 0.201, 0.5]], "relaxed_in": "r²SCAN+U (U = 2.3 eV on Co)", "starting_structure": "a calculated one from the Alexandria database"}, "ground_state": {"method": "r²SCAN+U", "program": "dft", "energy_above_hull_meV_per_atom": 43, "magnetic_order": "antiferromagnetic"}, "notes_on_the_results": {"notes": ["Where the gap without exact exchange is narrow or closed, as it is here, HSE06's electronic permittivity can be far off.", "The remaining notes are on the crystal's structure and ground state.", "The crystal's structure is within 0.1 Å of space group Cmmm.", "The crystal's relaxation began in space group Cmmm with 12 atoms in the primitive cell, and didn't keep that symmetry.", "The crystal has moments on Ag, which has no U, and in our tests on such compounds the gap in r²SCAN+U was typically a third of HSE06's."]}, "run_times": {"this_property": ["HSE06 single point (24 atoms, 32 k-points, spin-polarised): 28 min on 16 vCPUs (Intel Xeon).", "HSE06 DFPT permittivity and Born charges with their ground state (24 atoms, 32 k-points, spin-polarised): 2.0 h on 32 vCPUs (Intel Xeon).", "Together these used 71 vCPU-hours."]}}